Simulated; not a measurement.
{"material": "amorphous SiO₂/largely crystalline HfO₂ with an oxide layer of 50% Ac and 50% Ce, at 3.6×10¹⁴ cations/cm²", "family": "thinner and thicker dipole layers between amorphous silica and largely crystalline hafnia", "design": {"dopant": "Ce", "codopant": "Ac", "share": 50, "cations": 4}, "added_cations_1e14_per_cm2": {"Ac": 1.81, "Ce": 1.81}, "method": "Learned potentials made this structure. NEP89 quenched the two films, and PET-MAD relaxed them, and then, with every mass set to 25 u, melted the middle of the stack at 5000 K, held it at 3200 K for 4.5 ps, cooled it to 1400 K in 9 ps and then to 100 K, and relaxed it. r²SCAN at 500 eV (PAW, Γ point, dipole correction) then relaxed it for up to 12 steps, towards 0.12 eV/Å. Atoms tagged 0 stayed where the potentials put them, and those tagged 2 moved as one body. The undoped stacks' and crystalline oxides' values were calculated beforehand in the DFT code, with the same PAW files. A threshold shift is the vacuum step of a blank, which is the same stack with a layer of HfO₂, less this stack's. The blank's layer has as many cations as this one. What HSE06 adds to the blank is taken from a blank with eight. No cell was tested for whether bonds still join the silica to the hafnia.", "check_against_measurements": "At this dose the method failed its check. With La, Al and Y, mean shifts from the blank were 0.165 V off, where predicting no shift gives 0.166, though the three came out in the measured order. From the stack with no layer, which wasn't the check's zero, they were 0.05 V off. The measured values were interpolated or scaled from other doses, and the other elements and quantities are unchecked at this one. No measured shift was compared for Ac. No measured shift was compared for Ce.", "limits": "There is no silicon channel, gate metal or fixed charge, and the layer was put at the interface by hand. The potentials have no explicit long-range electrostatics. PET-MAD's energies favour large dipoles more than r²SCAN's do, so it probably exaggerates differences between layers. The slab's free faces can set its gap. The melt's height is fixed by an assumed volume for each oxide, which the added thickness mostly repeats.", "note": "This is one small glass. Its step scatters from glass to glass by 0.6 to 1.2 V, depending on the layer, so only the mean of many is a prediction. A state's shares are as the DFT code divides it among the atoms, and another division would give other shares.", "zero_of_the_shifts": "The blank only adds HfO₂ to HfO₂, which should shift nothing, yet its vacuum step lies 0.21 ± 0.05 V from that of the stack with no layer, for an unknown cause. So the zero of these shifts is unsure by about that much, and those from the blank were mostly more negative than the measured ones.", "threshold_shift_of_all_cells_V": {"mean": -0.385, "standard_error": 0.079, "cells": 124, "mean_from_the_stack_with_no_layer": -0.179}, "r2SCAN": {"vacuum_step_hafnia_less_silica_eV": -0.428, "slab_gap_eV": 0.625, "highest_filled_state_shares": {"Si": 0.0, "O": 0.95, "Hf": 0.05, "Ac": 0.0, "Ce": 0.0}, "lowest_empty_state_shares": {"Si": 0.0, "O": 0.04, "Hf": 0.0, "Ac": 0.0, "Ce": 0.96}, "threshold_shift_V": -0.26, "largest_force_left_eV_per_angstrom": 0.083, "dopants": {"Ac": {"effective_coordination_number": 6.8, "oxygen_bond_angstrom": 2.599, "share_of_its_oxygens_on_Si": 0.29, "share_of_its_oxygens_on_Hf": 0.93}, "Ce": {"effective_coordination_number": 4.04, "oxygen_bond_angstrom": 2.175, "share_of_its_oxygens_on_Si": 0.88, "share_of_its_oxygens_on_Hf": 0.25}}, "Si_O_Si_bridges": 39, "oxygens_on_one_Si": 18, "O_O_bonds": 0}, "structure_from_the_learned_potentials": {"cell_angstrom": [10.5, 10.5, 28.0], "elements": "Si O O O O O O O O O Si O Si O O Si Si Si O O O O Si O O O O O Si O O Si O O O Si Si O O O O O O O O Si O Si O O Si Si Si O Si Si Si Si O O Si O O Si O O O Si O O Si O O O Hf Hf Hf O O Hf Hf O O O O Hf O O O Hf O O Hf O O O Hf O O Hf Hf Hf O Hf O O O O Hf O Hf O O O Hf Hf O O O O Hf O Hf O Hf O O O O Hf O O O O O O O Hf O O O O Hf Hf Ac O O O O O Ce Ac O O Ce", "tags": "10111111100010110000100100100100111111000100100010111111100011001100011121121111111122221112121212122121122122222111212221212212122211211121122211111111111", "positions_angstrom": [[7.346, 4.199, 12.752], [1.604, 3.578, 8.549], [8.894, 1.566, 9.778], [4.618, 1.192, 12.741], [7.738, 5.43, 11.769], [8.236, 9.6, 9.639], [8.13, 10.276, 12.19], [4.064, 6.352, 10.616], [5.845, 9.866, 10.563], [5.848, 6.997, 8.911], [1.526, 3.075, 7.016], [8.261, 9.441, 5.284], [8.987, 2.376, 11.182], [1.726, 1.472, 6.95], [1.929, 7.524, 12.398], [1.96, 8.744, 11.251], [8.939, 3.014, 5.931], [4.393, 4.19, 6.958], [9.164, 0.213, 7.408], [5.529, 4.785, 5.899], [3.923, 1.183, 10.186], [5.599, 0.946, 6.113], [9.341, 0.075, 5.79], [5.65, 0.386, 15.154], [7.541, 5.536, 7.469], [2.897, 3.779, 6.352], [4.948, 8.564, 16.298], [0.413, 10.182, 5.528], [8.28, 0.438, 8.728], [7.508, 0.988, 17.002], [4.138, 5.215, 8.19], [7.196, 8.347, 5.917], [3.333, 7.643, 8.356], [9.989, 6.796, 11.496], [1.261, 8.015, 9.963], [0.432, 6.957, 12.867], [1.734, 7.952, 8.402], [4.535, 3.459, 11.247], [1.435, 9.415, 7.768], [3.192, 10.084, 5.88], [8.231, 4.339, 5.227], [9.947, 1.78, 12.406], [5.116, 2.912, 7.653], [6.744, 0.899, 8.443], [8.511, 6.578, 9.531], [7.1, 5.345, 5.909], [7.702, 2.66, 6.954], [7.386, 6.855, 8.413], [3.38, 9.24, 10.633], [7.171, 6.848, 5.229], [3.836, 2.031, 11.572], [4.318, 6.551, 9.042], [4.346, 0.874, 14.313], [7.562, 2.845, 11.825], [4.438, 10.197, 9.793], [8.406, 6.712, 11.151], [7.354, 9.486, 11.011], [1.708, 10.411, 6.512], [7.702, 8.119, 7.446], [9.097, 1.572, 5.139], [2.533, 3.288, 15.244], [1.104, 2.97, 14.564], [4.488, 10.1, 8.109], [6.295, 1.896, 7.251], [0.931, 6.639, 7.913], [3.206, 10.234, 14.515], [5.653, 8.899, 5.934], [4.717, 10.113, 6.5], [10.487, 3.394, 6.441], [2.373, 2.467, 12.165], [2.977, 5.352, 16.403], [7.435, 7.939, 11.5], [4.663, 5.983, 22.861], [6.201, 6.052, 19.215], [7.204, 4.297, 18.604], [6.101, 9.486, 21.334], [0.76, 3.571, 12.59], [2.45, 3.807, 16.81], [1.014, 9.888, 11.874], [8.105, 7.665, 18.797], [1.37, 7.648, 18.251], [8.64, 9.638, 18.457], [4.355, 5.751, 17.094], [8.911, 2.987, 18.656], [2.221, 5.985, 22.81], [0.851, 2.486, 21.329], [9.913, 9.485, 22.861], [4.987, 0.736, 21.043], [0.98, 5.949, 19.22], [9.847, 9.668, 16.665], [8.426, 4.141, 13.959], [10.236, 7.736, 21.046], [5.094, 7.392, 18.031], [4.988, 7.734, 21.048], [0.924, 9.474, 19.221], [10.237, 4.236, 21.045], [9.936, 10.144, 13.074], [2.221, 2.486, 22.802], [7.443, 4.353, 16.682], [8.767, 4.234, 22.438], [6.104, 2.485, 21.339], [1.539, 0.817, 18.685], [9.913, 5.985, 22.861], [10.48, 4.336, 18.55], [3.102, 4.83, 14.77], [4.987, 4.234, 21.047], [2.262, 0.733, 20.847], [3.048, 0.646, 17.48], [0.852, 5.986, 21.335], [2.221, 9.489, 22.808], [3.515, 4.233, 22.435], [7.472, 2.488, 22.817], [7.515, 4.231, 20.854], [9.842, 7.672, 17.494], [8.132, 1.162, 18.858], [6.639, 9.692, 16.499], [7.514, 0.74, 20.854], [3.713, 2.252, 14.957], [7.514, 7.735, 20.853], [4.662, 9.484, 22.858], [3.515, 0.733, 22.433], [10.197, 4.448, 16.64], [6.101, 5.984, 21.337], [5.876, 4.603, 13.272], [3.516, 7.734, 22.436], [7.472, 9.488, 22.808], [6.198, 9.018, 18.865], [2.265, 4.237, 20.848], [1.002, 2.651, 19.234], [8.766, 7.734, 22.437], [9.915, 2.484, 22.858], [10.236, 0.734, 21.043], [9.916, 3.723, 10.934], [0.393, 5.51, 13.57], [4.662, 2.482, 22.861], [6.488, 2.431, 19.203], [3.28, 8.263, 18.186], [3.172, 9.553, 16.367], [7.472, 5.986, 22.81], [8.805, 5.639, 18.849], [10.138, 8.12, 13.693], [2.264, 7.735, 20.852], [0.852, 9.485, 21.333], [8.767, 0.735, 22.437], [9.053, 2.531, 15.667], [1.864, 6.472, 16.617], [10.303, 0.947, 17.59], [8.222, 9.087, 15.562], [10.061, 0.335, 14.901], [1.75, 4.881, 11.342], [0.638, 5.199, 9.536], [8.796, 6.152, 15.628], [7.073, 7.384, 17.122], [1.264, 9.071, 16.554], [3.982, 5.123, 12.321]]}, "structure_after_r2SCAN": {"cell_angstrom": [10.5, 10.5, 28.0], "elements": "Si O O O O O O O O O Si O Si O O Si Si Si O O O O Si O O O O O Si O O Si O O O Si Si O O O O O O O O Si O Si O O Si Si Si O Si Si Si Si O O Si O O Si O O O Si O O Si O O O Hf Hf Hf O O Hf Hf O O O O Hf O O O Hf O O Hf O O O Hf O O Hf Hf Hf O Hf O O O O Hf O Hf O O O Hf Hf O O O O Hf O Hf O Hf O O O O Hf O O O O O O O Hf O O O O Hf Hf Ac O O O O O Ce Ac O O Ce", "tags": "10111111100010110000100100100100111111000100100010111111100011001100011121121111111122221112121212122121122122222111212221212212122211211121122211111111111", "positions_angstrom": [[7.298, 4.184, 12.557], [1.604, 3.578, 8.549], [8.956, 1.585, 9.685], [4.546, 1.259, 12.529], [7.599, 5.463, 11.605], [8.197, 9.617, 9.651], [8.014, 10.338, 12.17], [3.964, 6.422, 10.551], [5.765, 9.865, 10.554], [5.848, 6.997, 8.911], [1.526, 3.075, 7.016], [8.261, 9.441, 5.284], [8.977, 2.428, 11.059], [1.726, 1.472, 6.95], [1.881, 7.55, 12.341], [1.888, 8.727, 11.158], [8.939, 3.014, 5.931], [4.393, 4.19, 6.958], [9.164, 0.213, 7.408], [5.529, 4.785, 5.899], [3.823, 1.212, 10.042], [5.599, 0.946, 6.113], [9.341, 0.075, 5.79], [5.606, 0.342, 14.819], [7.541, 5.536, 7.469], [2.897, 3.779, 6.352], [4.763, 8.623, 16.076], [0.413, 10.182, 5.528], [8.28, 0.438, 8.728], [7.278, 0.985, 16.763], [4.138, 5.215, 8.19], [7.196, 8.347, 5.917], [3.353, 7.653, 8.243], [9.948, 6.768, 11.469], [1.285, 7.878, 9.878], [0.396, 6.98, 12.828], [1.75, 7.923, 8.31], [4.395, 3.534, 11.066], [1.435, 9.415, 7.768], [3.192, 10.084, 5.88], [8.231, 4.339, 5.227], [9.876, 1.822, 12.307], [5.116, 2.912, 7.653], [6.744, 0.899, 8.443], [8.544, 6.637, 9.491], [7.1, 5.345, 5.909], [7.702, 2.66, 6.954], [7.386, 6.855, 8.413], [3.296, 9.268, 10.566], [7.171, 6.848, 5.229], [3.72, 2.091, 11.4], [4.308, 6.578, 8.995], [4.278, 0.874, 14.082], [7.498, 2.87, 11.581], [4.377, 10.217, 9.764], [8.374, 6.737, 11.101], [7.277, 9.516, 11.0], [1.708, 10.411, 6.512], [7.702, 8.119, 7.446], [9.097, 1.572, 5.139], [2.505, 3.243, 15.09], [1.069, 2.904, 14.44], [4.488, 10.1, 8.109], [6.295, 1.896, 7.251], [0.974, 6.598, 7.802], [3.107, 10.265, 14.269], [5.653, 8.899, 5.934], [4.717, 10.113, 6.5], [10.487, 3.394, 6.441], [2.272, 2.502, 12.018], [2.863, 5.359, 16.185], [7.419, 7.967, 11.486], [4.405, 5.984, 22.587], [5.983, 6.066, 18.947], [6.941, 4.289, 18.31], [5.843, 9.487, 21.06], [0.675, 3.603, 12.561], [2.424, 3.806, 16.627], [0.864, 9.848, 11.67], [7.906, 7.66, 18.579], [1.196, 7.637, 18.028], [8.389, 9.63, 18.186], [4.254, 5.802, 16.807], [8.655, 2.987, 18.356], [1.963, 5.986, 22.536], [0.593, 2.486, 21.055], [9.655, 9.486, 22.587], [4.729, 0.737, 20.769], [0.74, 5.949, 18.966], [9.692, 9.648, 16.47], [8.438, 4.134, 13.697], [9.978, 7.736, 20.772], [4.899, 7.456, 17.81], [4.73, 7.735, 20.774], [0.694, 9.478, 18.939], [9.979, 4.237, 20.771], [9.853, 10.16, 12.961], [1.963, 2.486, 22.528], [7.233, 4.347, 16.399], [8.509, 4.234, 22.164], [5.846, 2.486, 21.065], [1.326, 0.831, 18.442], [9.655, 5.985, 22.587], [10.231, 4.332, 18.336], [3.005, 4.799, 14.547], [4.729, 4.235, 20.773], [2.005, 0.734, 20.573], [2.802, 0.687, 17.192], [0.594, 5.987, 21.061], [1.963, 9.49, 22.534], [3.257, 4.233, 22.161], [7.214, 2.488, 22.543], [7.257, 4.231, 20.58], [9.672, 7.675, 17.313], [7.893, 1.157, 18.611], [6.508, 9.67, 16.232], [7.256, 0.741, 20.58], [3.712, 2.252, 14.784], [7.256, 7.736, 20.579], [4.404, 9.485, 22.584], [3.257, 0.734, 22.159], [10.074, 4.432, 16.426], [5.843, 5.984, 21.063], [5.818, 4.509, 13.12], [3.258, 7.734, 22.162], [7.214, 9.489, 22.534], [5.963, 9.047, 18.685], [2.007, 4.237, 20.575], [0.762, 2.651, 18.973], [8.508, 7.735, 22.163], [9.657, 2.484, 22.584], [9.978, 0.735, 20.769], [9.891, 3.786, 10.832], [0.373, 5.536, 13.524], [4.404, 2.483, 22.587], [6.242, 2.431, 18.928], [3.089, 8.309, 17.945], [2.966, 9.573, 16.125], [7.214, 5.987, 22.536], [8.555, 5.637, 18.524], [10.086, 8.157, 13.598], [2.006, 7.735, 20.578], [0.594, 9.486, 21.059], [8.509, 0.735, 22.164], [8.883, 2.52, 15.516], [1.73, 6.45, 16.407], [10.068, 0.937, 17.394], [8.112, 9.071, 15.31], [9.983, 0.35, 14.753], [1.712, 4.933, 11.313], [0.674, 5.251, 9.515], [8.653, 6.182, 15.474], [6.876, 7.462, 16.891], [1.089, 9.016, 16.279], [3.943, 5.144, 12.246]]}, "run_times": ["melt and quench of 2 cells with the learned potential PET-MAD, 64 runs (155 atoms): 1,849 to 4,348 s each on 4 vCPUs (AMD EPYC, Intel Xeon).", "r²SCAN relaxation, 128 runs (155 atoms): 403 to 8,822 s each on 16 vCPUs (AMD EPYC, Intel Xeon).", "HSE06 single point, 4 runs (155 atoms): 722 to 1,228 s each on 16 vCPUs (AMD EPYC, Intel Xeon)."]}